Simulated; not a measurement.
{"step": "CHCHC* → CHC* + CH*", "face": "Mo(110)", "about": "Part of a network of reactions for the thermal atomic layer deposition of Mo on itself. The slab was cut from the crystal at rev-vdW-DF2's lattice (a = 3.149 Å), and is 6.7 Å thick, with its lowest 50% of atoms held. In rev-vdW-DF2's tests of this slab with Cl, CO and an adatom, a finer k-mesh than the energies' moved an energy of adsorption by up to 0.03 eV (1.5%), a wider cell (where the site was the same) by 0.02 eV (0.8%), and more held layers by 0.02 eV (0.9%), where the percentages are of those energies' mean size. ", "method": "Plane-wave PAW DFT in our DFT code. rev-vdW-DF2 made the structures and vibrations, from starts that learned potentials proposed, and r²SCAN+rVV10, optB88-vdW and RPBE are single points on those structures. optB88-vdW is close kin to rev-vdW-DF2, so their agreement shows little, and RPBE has no dispersion, so it binds large fragments too weakly. A star marks what is adsorbed. Each fragment is alone in its cell on a clean face, where a film that grows is crowded and rough. Energies are electronic, with no zero-point energy unless they say so. The slab is Mo64, with its lowest 32 atoms held, in a cell of 1.12 nm² by 22.5 Å, with a dipole correction. Its k-mesh is 2×2 shifted for structures and 3×3 for energies, which are extrapolated from a Gaussian smearing of 0.2 eV. Each energy had a search for lower electronic states. rev-vdW-DF2's also tested for a magnet, and the other methods have spin only where it found one. Wavenumbers are with the slab held still, so by the reduced mass the stretch of a bond to one of its atoms is too low, by up to about half where that atom is much the lighter. Reactants and products are each at their lowest found, and apart, from runs that aren't among those timed here. Atoms count as bonded within 1.22 times the sum of their covalent radii plus 0.1 Å, and hollows of different stacking aren't told apart.", "search": "The learned potential PET-MAD began 18 scans and 40 guesses with the bonds half made, and refined the lowest, which it also tried at 24 other places. Another learned potential climbed from 32 copies of the lowest tops. DFT tried 1 of the lowest paths, and a lower one may exist. Moves between sites and conformers are taken to be faster than the step. One calculator jumped between all these structures, which is the likely cause of any warning on its trajectory's energy.", "known_errors": ["Against 15 barriers of small molecules on Ru, Rh, Ir and NiAl, derived from measurements (three are those of functionals that match molecular beams, one of them RPBE), the mean absolute error was 0.41 eV (46% of the mean size) in rev-vdW-DF2, 0.50 (55%) in r²SCAN+rVV10, 0.35 (39%) in optB88-vdW and 0.16 (18%) in RPBE. On average rev-vdW-DF2 put the 7 from the gas 0.56 eV (77%) too low, the 5 splittings on the surface 0.29 eV (31%) too low and the 3 recombinations 0.28 eV (22%) too high. In rev-vdW-DF2, 29 differences between them of over 0.2 eV (0.87 on average) were 58% off, and 86% had the right sign. So rev-vdW-DF2 missed our pass mark (0.2 eV and 25%, with differences under 50% off and 85% right in sign). RPBE met it. Trends between faces are barely tested. No measured case had a halogen, a precursor or a large ligand, or was on Mo or a silicide.", "A random 162 steps were searched again on PET-MAD alone, about three times as hard and from another seed. In rev-vdW-DF2 its top was over 0.1 eV lower (about 14% of a typical barrier) in 24, and that much higher in 11. Only 10 of the lower ones were converged saddles that lead to the products, and those were at most 0.5 eV lower.", "As a test of the program alone, VASP made r²SCAN+rVV10 single points on the same structures for 1099 steps of smaller fragments without spin. Its barriers differed from our DFT code's by a mean 0.004 eV (0.6% of their mean size), and by at most 0.03."], "outcome": "The top is a saddle that was converged on DFT's forces, with a negative curvature along its mode. DFT relaxations from its two sides gave the structures before and after it. Those could stop at 0.05 eV/Å, so either may be a shelf and no true minimum.", "top_above_the_reactants_eV": {"rev-vdW-DF2": 0.38, "r²SCAN+rVV10": 0.37, "optB88-vdW": 0.4, "RPBE": 0.39, "range": "0.03 eV, 8% of their mean size (0.03 eV without RPBE)"}, "reaction_energy_eV": {"rev-vdW-DF2": -0.91, "r²SCAN+rVV10": -1.03, "optB88-vdW": -0.91, "RPBE": -0.94, "range": "0.12 eV, 13% of their mean size (0.12 eV without RPBE)", "signs": "agree"}, "rates": {"about": "By transition-state theory, at kT/h over the highest in free energy of the top and the two sides, with no tunnelling, diffusion or count of equivalent paths. Where two fragments meet, a constant is per site, and is to be multiplied by both coverages. The adsorbate's atoms vibrate harmonically on a rigid slab, with imaginary modes and those under 50 cm⁻¹ raised to that, which understates the entropy of what is loosely bound.", "°C": [200, 300, 400], "forward": {"rev-vdW-DF2_zero_point_change_to_the_top_eV": -0.06, "rev-vdW-DF2_prefactor_over_the_top_at_300_°C_per_s": "5.4e+12", "log10_rate_constant_per_s": {"rev-vdW-DF2": [9.2, 9.9, 10.3], "r²SCAN+rVV10": [9.4, 10.0, 10.4], "optB88-vdW": [9.1, 9.7, 10.2], "RPBE": [9.2, 9.8, 10.3], "range": [0.3, 0.3, 0.2], "range_without_RPBE": [0.3, 0.3, 0.2]}}, "backward": {"rev-vdW-DF2_zero_point_change_to_the_top_eV": 0.01, "rev-vdW-DF2_prefactor_over_the_top_at_300_°C_per_s": "5.9e+12", "log10_rate_constant_per_s": {"rev-vdW-DF2": [-1.1, 1.4, 3.1], "r²SCAN+rVV10": [-2.3, 0.3, 2.2], "optB88-vdW": [-1.3, 1.1, 2.9], "RPBE": [-1.5, 1.0, 2.8], "range": [1.2, 1.1, 0.9], "range_without_RPBE": [1.2, 1.1, 0.9]}}}, "in_rev-vdW-DF2": {"apart": {"CHCHC*": "C to 4 Mo; C to 2 Mo; C to 3 Mo", "CH*": "C to 4 Mo", "CHC*": "C to 3 Mo (×2)"}, "along_the_path": {"before": {"eV_against_the_top_on_the_structures_mesh": -0.19, "parting_C2–C4_Å": 1.51, "bonded": "C to 3 Mo (×3)"}, "top": {"eV_against_the_top_on_the_structures_mesh": 0.0, "parting_C2–C4_Å": 1.86, "bonded": "C to 3 Mo (×3)"}, "after": {"eV_against_the_top_on_the_structures_mesh": -0.75, "parting_C2–C4_Å": 2.69, "bonded": "C to 3 Mo (×2); C to 4 Mo"}}, "at_the_top": {"bonds_to_the_slab_Å": {"C1–Mo(s)": [2.04, 2.13, 2.13], "C2–Mo(s)": [2.3, 2.37, 2.41], "C4–Mo(s)": [2.13, 2.15, 2.29]}, "own_bonds_Å": {"C1–C2": 1.44, "C2–H3": 1.1, "C2–C4": 1.86, "C4–H5": 1.1}, "bader_charge_e": -1.88, "bader_charges_e": {"C1": -0.85, "C2": -0.36, "H3": 0.07, "C4": -0.81, "H5": 0.07}, "work_function_eV": {"clean": 4.84, "with_it": 4.61}, "d_band_centre_of_the_bonded_atoms_when_clean_eV": -0.21, "largest_move_of_a_slab_atom_Å": 0.15, "wavenumbers_cm-1": "355i 286 311 352 437 463 503 532 673 830 893 1095 1145 2989 3003", "structure_Å": "C1 0.00 0.00 1.31; C2 1.12 -0.81 1.69; H3 1.46 -0.81 2.74; C4 1.17 -2.64 1.39; H5 1.23 -2.96 2.44; Mo(s) -0.44 -1.68 0.08; Mo(s) -1.33 0.97 0.11; Mo(s) 1.49 0.87 0.06; Mo(s) 2.51 -1.64 0.07; Mo(s) 0.56 -4.21 0.06"}}, "run_times": ["a search for a fragment's poses with the learned potential PET-MAD (69 atoms): 236 s on 16 vCPUs (AMD EPYC).", "a search for a step's saddles with the learned potential PET-MAD (69 atoms): 145 s on 16 vCPUs (AMD EPYC).", "rev-vdW-DF2 search for a saddle and its ends in our DFT code, with the learned potential PET-MAD choosing the steps (69 atoms): 405 s on 16 vCPUs (AMD EPYC).", "rev-vdW-DF2 relaxation of a slab in our DFT code (64 atoms): 29 s on 16 vCPUs (AMD EPYC).", "rev-vdW-DF2 single point on a slab in our DFT code, with a search for lower electronic states, 3 runs (64 to 69 atoms): 19 to 301 s each on 16 vCPUs (AMD EPYC).", "r²SCAN+rVV10 single point on a slab in our DFT code, with a search for lower electronic states, 2 runs (64 to 69 atoms): 123 to 183 s each on 16 vCPUs (AMD EPYC).", "optB88-vdW single point on a slab in our DFT code, with a search for lower electronic states, 2 runs (64 to 69 atoms): 37 to 59 s each on 16 vCPUs (AMD EPYC).", "RPBE single point on a slab in our DFT code, with a search for lower electronic states, 2 runs (64 to 69 atoms): 32 to 40 s each on 16 vCPUs (AMD EPYC).", "searches for saddles and their ends with a learned potential, and not DFT (69 atoms): 15 s on one shared H100.", "rev-vdW-DF2 force constants of an adsorbate by finite differences in our DFT code (69 atoms): 372 s on 16 vCPUs (AMD EPYC)."]}